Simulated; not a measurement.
{"formula": "RbPdRu2O8", "space_group": "C2/m", "property": "relaxed structure and formation energy", "method": {"name": "r²SCAN", "program": "dft", "known_error": "On oxides and halides in our tests, it missed measured formation enthalpies by 0.07 eV per atom and volumes by 1% on average. Its competing phases and elements may have used any of our builds. Put on one zero, their energies agreed within 0.13 meV per atom in nine of ten, but about one magnetic run in fifty ended in another state."}, "notes": ["A learned potential took the relaxation's first steps, and DFT finished it. No distortion of lower symmetry was looked for, except any that an order of spins or orbitals brings, so the crystal may be unstable against one.", "The hull is built from a list of measured and predicted phases of these elements, in the same method. Most of those were relaxed by a learned potential and then loosely by DFT, which in a few left the potential's cell as it was.", "In our tests the cohesive energies of 22 transition metals missed by 0.4 eV per atom on average, and a compound carries its elements' errors in proportion.", "A label such as O1 counts that element's sites, in the structure's order.", "The formation energy is relative to bcc Rb, fcc Pd (ferromagnetic in r²SCAN, unlike the real metal; the moments lower that metal by about 10 meV per Pd atom), hcp Ru and O₂ molecules.", "Our list of phases has no other structure of this formula, so none was compared.", "Its gap is called direct or indirect in the zone of the magnetic cell, which is twice as large as the crystal's primitive cell and folds its bands.", "The calculation leaves out spin–orbit coupling, which is strong on Ru, and can change or remove the moments, and with them the order and any gap.", "r²SCAN can choose the wrong magnetic order, or give one to a crystal that really has none."], "caution": "Some of these results are doubtful; see the notes after them.", "values": {"formation_energy_eV_per_atom": -0.946, "energy_above_hull_meV_per_atom": 88, "cohesive_energy_eV_per_atom": 4.29, "band_gap_eV": 0.11, "gap_is_direct": false, "least_direct_gap_eV": 0.22, "density_g_per_cm3": 4.55, "volume_Å3_per_atom": 15.87, "magnetic_order": "antiferromagnetic", "kind_of_order_is_decided_in_this_method": true, "net_moment_μB_per_formula_unit": 0.0, "dimensions_of_bonding": 3, "is_polar": false, "nearest_neighbours_Å": {"Ru–O": 1.72, "Pd–O": 2.0, "Rb–O": 2.93}, "neighbours": {"Rb": "10 O (4 at 2.93, 2 at 2.94 and 4 at 3.34 Å)", "Pd": "6 O (2 at 2.00 and 4 at 2.14 Å) [PdO₆ octahedron]", "Ru": "4 O (1 at 1.72, 2 at 1.76 and 1 at 1.80 Å) [RuO₄ tetrahedron, angles 104 to 113°]", "O1": "1 Ru at 1.80 Å and 1 Pd at 2.00 Å (Ru–O–Pd 127°)", "O2": "1 Ru at 1.72 Å and 3 Rb (1 at 2.94 and 2 at 3.34 Å)", "O3": "1 Ru at 1.76 Å, 1 Pd at 2.14 Å (Ru–O–Pd 132°) and 1 Rb at 2.93 Å"}, "shortest_distances_of_other_pairs_Å": {"Pd–Ru": 3.4, "Rb–Ru": 3.75, "Ru–Ru": 3.97}, "lowest_mixture_of_other_formulas": [{"formula": "PdRuO4", "space_group": "P2/m", "share_of_atoms": 0.5, "formation_energy_eV_per_atom": -0.848, "structure_is_from": "OQMD"}, {"formula": "RbRuO4", "space_group": "I4_1/a", "share_of_atoms": 0.5, "formation_energy_eV_per_atom": -1.221, "structure_is_by_analogy": true}], "energy_above_that_mixture_meV_per_atom": 88}, "structure": {"cell": {"a": 8.166, "b": 5.922, "c": 8.052, "beta": 101.93}, "sites": [["Rb", "2a", 0, 0, 0], ["Pd", "2c", 0, 0, 0.5], ["Ru", "4i", 0.407, 0, 0.7093], ["O", "4i", 0.2481, 0, 0.5183], ["O", "4i", 0.3209, 0, 0.8876], ["O", "8j", 0.0222, 0.2527, 0.693]], "relaxed_in": "r²SCAN", "before_relaxation": {"source": "a calculated one from the Alexandria database", "space_group": "C2/m", "cell": {"a": 8.479, "b": 6.025, "c": 8.294, "beta": 99.69}, "sites": [["Rb", "2a", 0, 0, 0], ["Pd", "2c", 0, 0, 0.5], ["Ru", "4i", 0.3979, 0, 0.7061], ["O", "4i", 0.2464, 0, 0.5257], ["O", "4i", 0.3121, 0, 0.8846], ["O", "8j", 0.0101, 0.2542, 0.6905]]}}, "notes_on_the_results": {"notes": ["Through its 6 O, Pd shares corners with 6 Ru. Through its 4 O, Ru shares corners with 3 Pd. That count leaves out Rb.", "Without a U, the gap in r²SCAN of a compound with moments on an open d shell can be several times too narrow."]}, "run_times": {"relaxation_and_ground_state": ["The learned potential PET-MAD, first guess at the structure, which DFT may not use (12 atoms): 13 s on 4 vCPUs (Intel Xeon).", "r²SCAN single point (12 atoms, 48 k-points, spin-polarised): 43 s on 4 vCPUs (Intel Xeon).", "r²SCAN relaxation, 3 runs (spin-polarised, 8 steps): from 46 s (12 atoms, 243 k-points) to 54 s (24 atoms, 120 k-points) on 16 vCPUs (Intel Xeon), summing to 2.5 min.", "r²SCAN single point, 5 runs (12 atoms, light settings): from 13 s (108 k-points) to 99 s (108 k-points, spin-polarised) on 4 vCPUs (Intel Xeon), summing to 3.0 min.", "r²SCAN single point, 13 runs (spin-polarised): from 9 s (12 atoms, 128 k-points, light settings) to 33 s (24 atoms, 120 k-points) on 16 vCPUs (Intel Xeon), summing to 4.0 min.", "r²SCAN single point with band energies, 3 runs (24 atoms, 120 k-points, spin-polarised): from 31 s (bands at 85 k-points) to 79 s (bands at 126 k-points) on 16 vCPUs (Intel Xeon), summing to 3.0 min.", "Together these used 2.8 vCPU-hours."]}}